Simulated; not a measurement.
{"formula": "Be2Cm2GeO7", "space_group": "P-42_1m", "property": "refractive index and optical absorption", "method": {"name": "r²SCAN by independent particles, moved to HSE06's gap, without excitons, local fields, phonons or spin–orbit coupling", "program": "dft", "known_error": "We have no test on magnets, and in our tests on 54 other crystals with direct gaps over 1.2 eV, it missed the refractive index measured below the gap by 3% on average."}, "notes": ["In a magnet one shift for all transitions is crude, and those within an ion's own shell, which colour many such crystals, are missing. If p, d or f levels of Cm form a band edge, spin–orbit coupling mixes them, which can brighten a weak or forbidden transition, though not one that parity forbids, and can shrink the spread between polarisations. r²SCAN misplaces the f levels of Cm, so the transitions from or to them are unreliable.", "Spin–orbit coupling, which is left out, narrows the band gap by an estimated 0.50 eV, and may move the onsets by as much.", "The onsets share the error of HSE06's gap. We have no test on such magnets, and in our tests on four magnetic dioxides of actinides HSE06 missed the measured gap by 0.3 eV on average.", "The remaining notes are on the crystal's structure and ground state.", "Nearly all the compounds of Cm from which the hull is built are copies of like elements' compounds, so a missing competing phase is likelier than usual.", "The gap in r²SCAN is typically 20 to 30% too narrow, by our tests.", "With spin–orbit coupling a gap in r²SCAN is usually too narrow, so it needn't be nearer the real one than the gap without.", "r²SCAN can choose the wrong magnetic order, or give one to a crystal that really has none."], "caution": "Some of these results are doubtful; see the notes after them.", "structure": {"cell": {"a": 7.549, "c": 4.882}, "sites": [["Be", "4e", 0.1342, 0.6342, 0.0417], ["Cm", "4e", 0.3412, 0.8412, 0.4958], ["Ge", "2a", 0, 0, 0], ["O", "2c", 0, 0.5, 0.1713], ["O", "4e", 0.1426, 0.6426, 0.7184], ["O", "8f", 0.0786, 0.8273, 0.2055]], "relaxed_in": "r²SCAN", "starting_structure": "a guess, made by putting other elements into another crystal's structure, with its cell estimated from like compounds, by learned potentials and a fit to DFT's volumes"}, "values": {"refractive_index_at_long_wavelengths": 1.91, "electronic_permittivity": 3.65, "refractive_index_at_589_nm": 1.94, "refractive_index_at_589_nm_by_polarisation": {"across c": 1.95, "along c": 1.91}, "birefringence_at_long_wavelengths": 0.037, "birefringence_at_589_nm": 0.04, "abbe_number": 51, "onset_of_direct_absorption_at_1_per_μm_eV": 5.7, "onset_above_band_gap_eV": 0.48, "onset_of_direct_absorption_at_10_per_μm_eV": 5.96, "direct_absorption_at_589_nm_per_μm": 0, "efficiency_of_an_ideal_solar_cell_0.5_μm_thick_by_direct_absorption_percent": 0.0}, "ground_state": {"method": "r²SCAN", "program": "dft", "energy_above_hull_meV_per_atom": 0, "magnetic_order": "antiferromagnetic"}, "notes_on_the_results": {"notes": ["Every transition is moved up by 1.36 eV, which makes the least direct gap 5.45 eV, as in HSE06. The band gap in HSE06 is 5.22 eV, and without phonons nothing is absorbed between the two.", "The transition across r²SCAN's least direct gap, at Γ, is weak: its Kane energy 2|p|²/m is 0.05 eV, as a mean over polarisations (0.08 across c and 0.00 along c). The first transition at that point whose mean Kane energy is 1 eV or more lies 0.36 eV higher.", "Some polarisation reaches 1 per μm at 5.59 eV, and at 5.74 eV all of them do, a spread of 0.15 eV. By axis, it is first reached at 5.73 eV across c and 5.59 eV along c.", "Up to 12 eV, the mean ε₂, smoothed by 0.1 eV, has peaks of 1.4 at 6.3 eV, 3.0 at 7.6 eV and 4.7 at 11.6 eV.", "The order of its spins splits polarisations that the given structure makes alike, so the spread of the onsets is unsure, and the birefringence may owe something to that order."]}, "run_times": {"this_property": ["HSE06 single point with band energies (24 atoms, 36 k-points, bands at 8 k-points, spin-polarised): 3.9 min on 16 vCPUs (AMD EPYC).", "r²SCAN single point with independent-particle optics, 2 runs (24 atoms, 144 k-points, spin-polarised): 2.7 min (1 k-point for the optics, 87 empty bands) and 31 min (112 empty bands, k·p interpolation between the k-points) on 16 vCPUs (Intel Xeon).", "Together these used 10 vCPU-hours."]}}